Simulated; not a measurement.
{"material": "amorphous Si₈₄Zr₁₆ oxynitride with 29% N", "family": "silicate glasses and oxynitrides", "design": {"base": "Si", "second": "Zr", "second_percent": 16, "third": null, "third_percent": 0, "fourth": null, "fourth_percent": 0, "nitrogen": 29}, "nominal_atomic_percent": {"N": 18.44, "O": 45.15, "Si": 30.58, "Zr": 5.83}, "method": "One cell of this glass, which learned potentials quenched from the melt and DFT then relaxed. One cell's values scatter about the glass's. Springs kept the hot anions from pairing. So fast a quench leaves more disorder than a real glass has, and the composition may really crystallise or unmix. VASP then calculated the cells in r²SCAN+rVV10 at one k-point, without spin. A learned potential proposes how the ions follow a strain or a field, and directions in which it slides are pinned. That can leave one cell's modulus a fifth too high. The moduli are Voigt's averages, an upper bound. Neighbours are counted within 1.32 times the cation's usual distance to its three nearest anions, and their means are over the cations. The mean bond length averages each kind of bond's median. The formation energy is from the elements' crystals and molecules, with no correction. The electrons' responses are plain r²SCAN's. The spectrum is of independent electrons on a finer mesh, with the empty bands raised by HSE06's shift. Tauc's line is fitted where α is 30,000 to 200,000 per cm, and no gap is given where it ends well below the cells' lowest transitions. The index is at 633 nm, from ε∞ in a finite field, with that spectrum's dispersion.", "check_against_measurements": {"summary": "Against measurements on dense films and bulk glasses of oxides and oxynitrides, this method's mean error, and its root-mean-square error in a change, were: density 1% low and 5% (45 cases); Young's modulus 18% low and 21% (29 cases); index 1% high and 3% (34 cases); dielectric constant κ 3% low and 37% (76 cases); Tauc gap 13% low and 23% (31 cases, and 1 with no value). Over amorphous materials of all sorts, they were 1% high and 2% for 50 bond lengths, and 1% high and 13% for 53 coordination numbers. No formation energy or thermal conductivity was compared.", "properties": {"density": {"bar": "met", "least_change_taken_as_resolved": "12%"}, "Young's modulus": {"bar": "missed, with an error in a change of 21% (23% among films), against a bar of 11% and 64% for predicting no change", "least_change_taken_as_resolved": "26%"}, "refractive index": {"bar": "missed, with an error in a change of 4.1% among films, against a bar of 3.5% and 19% for predicting no change", "least_change_taken_as_resolved": "7%"}, "dielectric constant κ": {"bar": "missed, with an error in a change of 37% (45% among films), against a bar of 15% and 90% for predicting no change", "least_change_taken_as_resolved": "57%"}, "Tauc gap": {"bar": "missed, with an error in a change of 23%, against a bar of 9% and 39% for predicting no change", "least_change_taken_as_resolved": "26%"}, "mean bond length": {"bar": "missed, with an error in a change of 2.7% among films, against a bar of 2% and 22% for predicting no change", "least_change_taken_as_resolved": "4%"}, "mean coordination number": {"bar": "missed, with an error in a change of 13% (15% among films), against a bar of 10% and 69% for predicting no change", "least_change_taken_as_resolved": "17%"}}}, "atoms_in_the_cell": {"N": 18, "O": 45, "Si": 31, "Zr": 5}, "density_g_per_cm3": 2.768, "youngs_modulus_gpa": 96.077, "mean_coordination": 4.139, "mean_bond_length_angstrom": 1.744, "formation_energy_ev_per_atom": -2.391, "bulk_modulus_gpa": 67.095, "shear_modulus_gpa": 38.085, "failures": [], "structure_from_the_learned_potential": {"cubic_cell_side_angstrom": 11.126, "positions_angstrom": {"N": [[3.629, 7.901, 3.446], [4.966, 8.397, 6.299], [4.683, 1.564, 0.836], [6.936, 5.153, 0.474], [1.295, 7.875, 4.992], [3.274, 6.287, 5.427], [6.348, 0.529, 2.96], [0.445, 0.494, 4.819], [10.38, 5.139, 9.174], [7.191, 2.022, 10.746], [6.547, 6.81, 8.343], [4.836, 7.932, 0.753], [5.988, 10.575, 0.438], [7.313, 7.806, 0.08], [9.328, 2.474, 8.873], [0.718, 3.224, 7.72], [0.883, 10.08, 2.726], [3.646, 10.333, 2.018]], "O": [[10.918, 1.551, 1.486], [8.085, 6.65, 2.489], [7.663, 4.47, 8.951], [8.481, 6.062, 7.064], [6.04, 6.96, 4.335], [6.719, 2.598, 4.721], [2.677, 3.064, 5.795], [9.28, 7.623, 9.098], [2.072, 7.75, 7.72], [6.505, 9.071, 2.454], [1.945, 5.187, 9.224], [9.799, 9.906, 5.777], [8.882, 10.24, 2.684], [1.318, 11.062, 0.281], [3.669, 10.138, 7.584], [5.998, 9.362, 8.669], [8.602, 7.635, 4.777], [9.541, 6.372, 0.323], [1.965, 5.56, 3.246], [0.525, 7.359, 10.183], [3.746, 10.543, 4.989], [1.135, 10.057, 6.716], [2.205, 1.082, 7.63], [7.342, 9.913, 4.792], [7.998, 8.734, 7.07], [6.282, 4.451, 6.616], [7.252, 3.045, 2.135], [5.037, 4.438, 4.251], [5.851, 11.079, 6.739], [4.235, 7.548, 9.092], [2.719, 3.282, 10.983], [4.451, 4.937, 10.122], [9.038, 3.743, 0.021], [7.741, 0.23, 8.762], [10.591, 0.706, 7.519], [8.815, 1.559, 3.659], [0.552, 1.709, 9.851], [0.875, 5.714, 6.842], [3.053, 2.972, 2.549], [3.396, 3.243, 8.346], [9.622, 0.434, 10.639], [5.28, 0.754, 9.248], [7.678, 5.059, 4.499], [2.312, 8.59, 0.922], [1.814, 9.959, 9.266]], "Si": [[5.336, 8.037, 7.978], [7.361, 10.25, 3.197], [10.228, 6.664, 10.026], [3.157, 4.173, 9.641], [0.648, 4.856, 8.216], [1.928, 10.162, 1.462], [5.828, 0.974, 10.762], [4.61, 10.118, 6.251], [7.611, 6.606, 4.01], [7.161, 5.287, 7.66], [10.892, 2.003, 8.446], [9.138, 4.012, 9.536], [1.831, 6.964, 6.362], [2.313, 6.934, 4.004], [5.1, 0.132, 1.813], [7.51, 3.508, 0.602], [4.604, 7.4, 4.914], [2.295, 2.649, 7.299], [3.473, 2.639, 1.085], [0.005, 0.909, 0.031], [6.237, 10.932, 8.313], [6.291, 8.904, 0.814], [8.193, 7.423, 7.952], [6.443, 4.143, 5.005], [3.758, 8.567, 1.846], [8.476, 1.272, 9.794], [8.012, 6.485, 0.888], [8.464, 9.047, 5.554], [10.94, 10.971, 6.208], [2.18, 10.62, 7.858], [7.302, 1.943, 3.346]], "Zr": [[1.813, 9.989, 4.501], [2.255, 8.088, 9.643], [3.128, 4.181, 4.246], [10.394, 0.425, 3.081], [5.664, 6.497, 10.55]]}}, "structure_relaxed_by_dft": {"cubic_cell_side_angstrom": 11.131, "positions_angstrom": {"N": [[3.637, 7.901, 3.447], [4.972, 8.399, 6.301], [4.679, 1.558, 0.832], [6.944, 5.162, 0.472], [1.293, 7.889, 5.001], [3.278, 6.303, 5.434], [6.355, 0.524, 2.957], [0.449, 0.504, 4.827], [10.389, 5.136, 9.184], [7.189, 2.026, 10.747], [6.553, 6.812, 8.335], [4.835, 7.947, 0.744], [5.983, 10.582, 0.439], [7.311, 7.805, 0.073], [9.331, 2.472, 8.879], [0.72, 3.224, 7.724], [0.88, 10.082, 2.739], [3.637, 10.331, 2.01]], "O": [[10.932, 1.552, 1.494], [8.094, 6.66, 2.487], [7.671, 4.474, 8.956], [8.494, 6.063, 7.066], [6.053, 6.981, 4.336], [6.71, 2.606, 4.719], [2.694, 3.059, 5.804], [9.292, 7.621, 9.1], [2.087, 7.77, 7.725], [6.5, 9.079, 2.452], [1.953, 5.19, 9.22], [9.809, 9.922, 5.755], [8.887, 10.236, 2.691], [1.296, 11.043, 0.281], [3.672, 10.139, 7.576], [6.001, 9.359, 8.672], [8.617, 7.638, 4.783], [9.548, 6.373, 0.322], [1.969, 5.572, 3.246], [0.533, 7.361, 10.173], [3.759, 10.538, 4.98], [1.131, 10.059, 6.716], [2.201, 1.074, 7.627], [7.34, 9.909, 4.797], [8.024, 8.743, 7.076], [6.28, 4.465, 6.616], [7.236, 3.048, 2.133], [5.031, 4.459, 4.243], [5.858, 11.081, 6.745], [4.239, 7.539, 9.094], [2.726, 3.299, 10.994], [4.467, 4.933, 10.127], [9.039, 3.739, 0.028], [7.74, 0.218, 8.783], [10.598, 0.699, 7.537], [8.81, 1.558, 3.663], [0.554, 1.713, 9.865], [0.873, 5.732, 6.852], [3.065, 2.971, 2.558], [3.402, 3.237, 8.354], [9.622, 0.434, 10.649], [5.273, 0.746, 9.249], [7.676, 5.065, 4.497], [2.299, 8.581, 0.934], [1.821, 9.963, 9.273]], "Si": [[5.336, 8.034, 7.978], [7.363, 10.253, 3.2], [10.24, 6.657, 10.031], [3.162, 4.176, 9.645], [0.648, 4.86, 8.216], [1.918, 10.154, 1.464], [5.825, 0.972, 10.762], [4.622, 10.118, 6.248], [7.62, 6.613, 4.007], [7.169, 5.29, 7.664], [10.899, 2.006, 8.456], [9.144, 4.009, 9.545], [1.83, 6.98, 6.369], [2.308, 6.945, 4.011], [5.095, 0.13, 1.816], [7.507, 3.513, 0.6], [4.607, 7.405, 4.912], [2.295, 2.644, 7.308], [3.476, 2.641, 1.087], [0.001, 0.908, 0.034], [6.24, 10.931, 8.32], [6.296, 8.912, 0.808], [8.204, 7.427, 7.955], [6.433, 4.154, 5.002], [3.759, 8.564, 1.845], [8.477, 1.276, 9.799], [8.018, 6.49, 0.885], [8.475, 9.053, 5.553], [10.945, 10.985, 6.216], [2.183, 10.616, 7.858], [7.293, 1.944, 3.345]], "Zr": [[1.811, 9.99, 4.509], [2.267, 8.093, 9.658], [3.117, 4.189, 4.252], [10.396, 0.428, 3.093], [5.664, 6.504, 10.559]]}}, "run_times": ["melt and quench on the learned potential PET-MAD-S 1.6, 6 runs (96 to 99 atoms): 6,480 to 7,630 s each on 4 vCPUs (AMD EPYC).", "r²SCAN+rVV10 relaxation in VASP, 6 runs (96 to 99 atoms): 170 to 270 s each on 16 vCPUs (AMD EPYC, Intel Xeon).", "r²SCAN response to a field in VASP, 4 runs (96 to 99 atoms): 955 to 1,835 s each on 16 vCPUs (AMD EPYC).", "r²SCAN+rVV10 force constants in VASP, 4 runs (96 to 99 atoms): 375 to 426 s each on 16 vCPUs (AMD EPYC, Intel Xeon).", "r²SCAN+rVV10 elastic constants in VASP, 6 runs (96 to 99 atoms): 556 to 1,117 s each on 16 vCPUs (AMD EPYC, Intel Xeon).", "HSE06 levels in VASP, 4 runs (96 to 99 atoms): 94 to 175 s each on 16 vCPUs (AMD EPYC, Intel Xeon).", "r²SCAN optical spectrum in VASP, 4 runs (96 to 99 atoms): 395 to 665 s each on 16 vCPUs (AMD EPYC, Intel Xeon)."]}